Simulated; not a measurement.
{"formula": "Ti3Ta2Nb7", "space_group": "Immm", "property": "plasma frequency and Fermi velocity", "method": {"name": "r²SCAN", "program": "The DFT code and BoltzTraP2 26.3.1", "known_error": "In our tests on 28 metals, its plasma frequencies missed the measured ones by 13% in the median and were mostly too high, most of all in the magnets Fe and FeSn, at 1.7 and 2.6 times the measured."}, "notes": ["BoltzTraP2 interpolated the bands from 10173 irreducible k-points. The sums over the Fermi surface are at 300 K, without spin–orbit coupling. The plasma frequency is Drude's, unscreened. All electrons are taken to have one mean free path λ, which isn't calculated. Correlations that make electrons heavier are left out."], "values": {"plasma_frequency_eV": 5.66, "rms_fermi_velocity_1e5_m_per_s": 3.87, "resistivity_times_mean_free_path_1e-16_ohm_m2": 6.41, "lowest_plasma_frequency_eV": 4.64, "highest_plasma_frequency_eV": 6.96, "resistivity_times_mean_free_path_along_best_axis_1e-16_ohm_m2": 4.12, "resistivity_times_mean_free_path_along_worst_axis_1e-16_ohm_m2": 10.2}, "structure": {"cell": {"a": 3.291, "b": 4.698, "c": 27.587}, "sites": [["Ti", "2a", 0, 0, 0], ["Ti", "4i", 0, 0, 0.3338], ["Ta", "4i", 0, 0, 0.167], ["Nb", "2c", 0.5, 0.5, 0], ["Nb", "4j", 0.5, 0, 0.0851], ["Nb", "4j", 0.5, 0, 0.2488], ["Nb", "4j", 0.5, 0, 0.4186]], "relaxed_in": "r²SCAN", "starting_structure": "a calculated one from the Alexandria database"}, "ground_state": {"method": "r²SCAN", "program": "dft", "energy_above_hull_meV_per_atom": 43, "magnetic_order": "none"}, "notes_on_the_results": {"notes": ["The plasma frequency is 6.96 eV along a, 5.12 along b and 4.64 along c, with a root mean square of 5.66. On their own k-mesh, these sums have 1.46 states per eV and atom at the Fermi level.", "The resistivity times λ is 4.12 × 10⁻¹⁶ Ω m² along a, 7.86 along b and 10.2 along c, with a harmonic mean of 6.41."]}, "run_times": {"this_property": ["r²SCAN single point with band energies, 23 runs (12 atoms, 240 k-points): from 11 s (bands at 83 k-points) to 61 s (bands at 1,130 k-points) on 16 vCPUs (AMD EPYC), summing to 16 min.", "BoltzTraP2, band interpolation and Boltzmann transport, 4 runs (12 atoms): from 5 s (17 bands, 83 irreducible k-points) to 12 s (18 bands, 1,355 irreducible k-points) on 4 vCPUs (AMD EPYC), summing to 29 s.", "BoltzTraP2, band interpolation and Boltzmann transport, 2 runs (12 atoms, 18 bands): 65 s (3,453 irreducible k-points) and 9.6 min (10,173 irreducible k-points) on 32 vCPUs (AMD EPYC).", "Together these used 10 vCPU-hours."]}}